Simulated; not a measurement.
{"formula": "AgCuAl2O4", "space_group": "P-6m2", "property": "shifts of the vibrations at Γ with pressure", "method": {"name": "harmonic modes at Γ, from force constants by perturbation theory in r²SCAN, in cells with 2% less and more volume, with the shape and atoms relaxed", "program": "The DFT code, with our own scripts for the modes and their slopes", "known_error": "In our tests on 14 insulators without moments, half of 62 measured slopes, all under 10 cm⁻¹ per GPa, were met within 0.4, and nine in ten within 1.1."}, "notes": ["A Grüneisen parameter is −d ln ν/d ln V, and a slope is that times the frequency over the bulk modulus, both at zero pressure and 0 K.", "In our tests, two codes' Grüneisen parameters differed by up to 0.15 for lines above 170 cm⁻¹, and mostly by up to 0.4 for those from 90 to 150, and none under 90 was compared. For a line near 90 cm⁻¹ that pressure softens fast, they were −5.9 and −4.4.", "Polar modes are taken at their transverse frequencies.", "The remaining notes are on the crystal's structure and ground state.", "r²SCAN binds monovalent Cu in oxides too weakly against divalent Cu and the metal, by about 0.1 eV for each Cu atom in our test against measurement. So it makes Cu₂O unstable against CuO and Cu, though the real one is stable.", "r²SCAN puts Cu's and Ag's filled d levels too high, so such a compound's gap is typically 0.8 to 1.5 eV too narrow, and can close."], "structure": {"cell": {"a": 2.864, "c": 11.775}, "sites": [["Ag", "1a", 0, 0, 0], ["Cu", "1d", "1/3", "2/3", 0.5], ["Al", "2i", "2/3", "1/3", 0.2606], ["O", "2g", 0, 0, 0.1794], ["O", "2h", "1/3", "2/3", 0.3421]], "relaxed_in": "r²SCAN", "starting_structure": "a calculated one from the Open Quantum Materials Database"}, "values": {"highest_mode_slope_cm-1_per_GPa": 4.8, "highest_mode_gruneisen_parameter": 1.01, "least_gruneisen_parameter_of_modes_from_50_cm-1": -2.5, "modes": [{"frequency_cm-1": 64, "symmetry": "E″", "allowed_in": "Raman", "gruneisen_parameter": -2.5, "slope_cm-1_per_GPa": -0.9, "kinetic_energy_and_motion": "O 53%, Al 47%"}, {"frequency_cm-1": 69, "symmetry": "E′", "allowed_in": "Raman and infrared", "gruneisen_parameter": -1.1, "slope_cm-1_per_GPa": -0.4, "kinetic_energy_and_motion": "Ag 61%, Cu 23%"}, {"frequency_cm-1": 140, "symmetry": "E′", "allowed_in": "Raman and infrared", "gruneisen_parameter": -0.5, "slope_cm-1_per_GPa": -0.4, "kinetic_energy_and_motion": "Cu 54%, Al 24%, O 20%"}, {"frequency_cm-1": 227, "symmetry": "A2″", "allowed_in": "infrared", "gruneisen_parameter": 1.38, "slope_cm-1_per_GPa": 1.8, "kinetic_energy_and_motion": "Ag 51%, Cu 39%"}, {"frequency_cm-1": 317, "symmetry": "A1′", "allowed_in": "Raman", "gruneisen_parameter": 1.54, "slope_cm-1_per_GPa": 2.8, "kinetic_energy_and_motion": "Al 58%, O 42%"}, {"frequency_cm-1": 420, "symmetry": "E″", "allowed_in": "Raman", "gruneisen_parameter": 1.16, "slope_cm-1_per_GPa": 2.8, "kinetic_energy_and_motion": "O 100%; stretches Al–O"}, {"frequency_cm-1": 425, "symmetry": "A2″", "allowed_in": "infrared", "gruneisen_parameter": 1.45, "slope_cm-1_per_GPa": 3.5, "kinetic_energy_and_motion": "Al 37%, Cu 33%, O 20%"}, {"frequency_cm-1": 432, "symmetry": "E′", "allowed_in": "Raman and infrared", "gruneisen_parameter": 1.1, "slope_cm-1_per_GPa": 2.7, "kinetic_energy_and_motion": "O 99%; stretches Al–O"}, {"frequency_cm-1": 487, "symmetry": "E″", "allowed_in": "Raman", "gruneisen_parameter": 1.91, "slope_cm-1_per_GPa": 5.3, "kinetic_energy_and_motion": "Al 53%, O 47%; stretches Al–O"}, {"frequency_cm-1": 493, "symmetry": "E′", "allowed_in": "Raman and infrared", "gruneisen_parameter": 1.86, "slope_cm-1_per_GPa": 5.2, "kinetic_energy_and_motion": "O 50%, Al 50%; stretches Al–O"}, {"frequency_cm-1": 670, "symmetry": "A2″", "allowed_in": "infrared", "gruneisen_parameter": 1.24, "slope_cm-1_per_GPa": 4.7, "kinetic_energy_and_motion": "O 58%, Al 41%; stretches Al–O"}, {"frequency_cm-1": 738, "symmetry": "A1′", "allowed_in": "Raman", "gruneisen_parameter": 1.15, "slope_cm-1_per_GPa": 4.8, "kinetic_energy_and_motion": "O 97%"}, {"frequency_cm-1": 781, "symmetry": "A2″", "allowed_in": "infrared", "gruneisen_parameter": 1.15, "slope_cm-1_per_GPa": 5.1, "kinetic_energy_and_motion": "O 92%; stretches Cu–O and Al–O"}, {"frequency_cm-1": 835, "symmetry": "A1′", "allowed_in": "Raman", "gruneisen_parameter": 1.01, "slope_cm-1_per_GPa": 4.8, "kinetic_energy_and_motion": "O 62%, Al 38%; stretches Al–O"}], "bulk_modulus_GPa": 176, "percent_change_of_axes_for_1_percent_of_volume": {"a": 0.4, "c": 0.21}}, "ground_state": {"method": "r²SCAN", "program": "dft", "energy_above_hull_meV_per_atom": 27, "magnetic_order": "none"}, "notes_on_the_results": {"notes": ["A separate calculation of its harmonic spectrum, by frozen waves, found no imaginary mode at its own wavevectors."]}, "run_times": {"this_property": ["r²SCAN relaxation in a fixed cell, 5 runs (8 atoms, 676 k-points): from 17 s (2 steps) to 35 s (4 steps) on 4 vCPUs (AMD EPYC), summing to 2.1 min.", "r²SCAN DFPT Γ-point phonons with their ground state, 3 runs (8 atoms, 300 k-points): 13 to 23 s each on 16 vCPUs (AMD EPYC), summing to 50 s.", "Together these used 22 vCPU-minutes."]}}